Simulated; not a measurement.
{"material": "amorphous Hf₄₆Al₂₅Zr₁₇Si₁₂ oxide", "family": "amorphous high-κ oxides", "design": {"base": "Hf", "second": "Zr", "second_percent": 17, "third": "Si", "third_percent": 12, "fourth": "Al", "fourth_percent": 25, "nitrogen": 0}, "nominal_atomic_percent": {"Al": 8.7, "Hf": 16.0, "O": 65.22, "Si": 4.17, "Zr": 5.91}, "method": "One cell of this glass, which learned potentials quenched from the melt and DFT then relaxed. One cell's values scatter about the glass's. Springs kept the hot anions from pairing. So fast a quench leaves more disorder than a real glass has, and the composition may really crystallise or unmix. VASP then calculated the cells in r²SCAN+rVV10 at one k-point, without spin. A cell counts as relaxed if no force is over 0.15 eV/Å. A learned potential proposes how the ions follow a strain or a field, and directions in which it slides are pinned. That can leave one cell's modulus a fifth too high. The moduli are Voigt's averages, an upper bound. Neighbours are counted within 1.32 times the cation's usual distance to its three nearest anions, and their means are over the cations. The mean bond length averages each kind of bond's median. The formation energy is from the elements' crystals and molecules, whose runs had their own cutoff and k-meshes, with no correction. The electrons' responses are plain r²SCAN's. The spectrum is of independent electrons on a finer mesh, with the empty bands raised by HSE06's shift. Tauc's line is fitted where α is 30,000 to 200,000 per cm, and no gap is given where it ends well below the cells' lowest transitions. The index is at 633 nm, from ε∞ in a finite field, with that spectrum's dispersion.", "check_against_measurements": {"summary": "Against measurements on dense films and bulk glasses of oxides and oxynitrides, this method's mean error, and its root-mean-square error in a change, were: density 1% low and 5% (45 cases); Young's modulus 18% low and 21% (29 cases); index 1% high and 3% (34 cases); dielectric constant κ 3% low and 37% (76 cases); Tauc gap 13% low and 23% (31 cases, and 1 with no value). Over amorphous materials of all sorts, they were 1% high and 2% for 50 bond lengths, and 1% high and 13% for 53 coordination numbers. No formation energy or thermal conductivity was compared.", "properties": {"density": {"bar": "met", "least_change_taken_as_resolved": "12%"}, "Young's modulus": {"bar": "missed, with an error in a change of 21% (23% among films), against a bar of 11% and 64% for predicting no change", "least_change_taken_as_resolved": "26%"}, "refractive index": {"bar": "missed, with an error in a change of 4.1% among films, against a bar of 3.5% and 19% for predicting no change", "least_change_taken_as_resolved": "7%"}, "dielectric constant κ": {"bar": "missed, with an error in a change of 37% (45% among films), against a bar of 15% and 90% for predicting no change", "least_change_taken_as_resolved": "57%"}, "Tauc gap": {"bar": "missed, with an error in a change of 23%, against a bar of 9% and 39% for predicting no change", "least_change_taken_as_resolved": "26%"}, "mean bond length": {"bar": "missed, with an error in a change of 2.7% among films, against a bar of 2% and 22% for predicting no change", "least_change_taken_as_resolved": "4%"}, "mean coordination number": {"bar": "missed, with an error in a change of 13% (15% among films), against a bar of 10% and 69% for predicting no change", "least_change_taken_as_resolved": "17%"}}}, "atoms_in_the_cell": {"Al": 10, "Hf": 16, "O": 67, "Si": 4, "Zr": 6}, "density_g_per_cm3": 6.446, "youngs_modulus_gpa": 120.596, "mean_coordination": 5.472, "mean_bond_length_angstrom": 1.997, "formation_energy_ev_per_atom": -3.476, "bulk_modulus_gpa": 111.475, "shear_modulus_gpa": 45.691, "failures": [], "structure_from_the_learned_potential": {"cubic_cell_side_angstrom": 10.778, "positions_angstrom": {"Al": [[5.638, 10.389, 8.623], [2.005, 7.288, 6.38], [7.745, 5.445, 8.847], [1.291, 10.375, 7.586], [0.822, 1.341, 2.467], [2.49, 5.564, 8.88], [0.476, 10.59, 10.35], [10.709, 4.433, 7.002], [7.893, 8.445, 5.733], [7.939, 0.024, 0.079]], "Hf": [[6.421, 8.274, 2.293], [3.32, 3.531, 1.642], [8.882, 6.033, 0.887], [5.146, 6.404, 0.041], [9.969, 9.105, 2.041], [4.994, 7.323, 7.496], [5.06, 9.34, 5.083], [9.11, 3.639, 3.721], [6.762, 5.556, 5.55], [3.501, 6.565, 3.918], [10.362, 6.449, 4.602], [1.442, 9.574, 4.322], [9.657, 2.779, 0.554], [5.05, 3.216, 9.544], [6.409, 4.084, 2.328], [8.888, 10.49, 7.725]], "O": [[4.223, 5.104, 9.245], [9.582, 10.072, 0.211], [7.454, 4.899, 3.807], [2.244, 8.174, 2.97], [1.315, 8.931, 6.412], [0.541, 1.393, 0.595], [10.166, 2.823, 9.434], [4.885, 5.511, 4.901], [4.762, 8.109, 3.453], [5.647, 0.526, 4.509], [8.406, 1.678, 7.597], [1.689, 6.381, 4.874], [8.258, 4.116, 1.487], [1.654, 9.426, 0.121], [3.306, 10.315, 4.48], [10.096, 4.521, 5.291], [1.363, 4.438, 8.129], [7.45, 2.413, 3.226], [6.996, 9.194, 4.055], [7.095, 5.707, 10.487], [1.183, 6.565, 9.627], [10.648, 7.348, 1.11], [2.62, 5.16, 2.509], [6.896, 3.6, 8.797], [2.45, 2.028, 2.612], [8.099, 1.715, 0.194], [8.983, 4.435, 7.781], [10.414, 2.667, 2.545], [9.901, 5.561, 2.918], [3.0, 6.755, 7.709], [5.198, 9.411, 7.227], [7.165, 3.62, 6.133], [0.455, 2.703, 6.702], [5.09, 8.305, 0.865], [7.38, 10.349, 9.171], [9.344, 1.856, 4.925], [8.831, 8.424, 7.34], [2.201, 3.928, 10.758], [4.022, 10.664, 1.83], [5.311, 1.291, 8.017], [3.138, 6.815, 0.545], [8.486, 6.855, 5.212], [6.538, 10.454, 1.142], [4.779, 3.071, 3.048], [6.054, 6.211, 2.035], [3.839, 2.271, 5.889], [10.632, 0.24, 6.649], [8.837, 10.576, 2.76], [5.028, 4.278, 0.676], [9.087, 6.535, 9.528], [4.622, 10.325, 10.035], [5.425, 7.668, 9.296], [2.887, 0.248, 7.177], [0.216, 6.438, 6.884], [3.368, 2.626, 8.504], [6.244, 7.694, 5.856], [1.005, 1.001, 4.52], [10.431, 4.784, 0.419], [0.804, 10.336, 2.521], [3.6, 7.861, 5.623], [10.719, 9.56, 8.719], [10.463, 8.443, 3.997], [6.601, 5.956, 7.589], [1.271, 0.712, 9.013], [4.908, 1.873, 0.323], [7.996, 10.277, 5.957], [8.294, 7.862, 1.716]], "Si": [[5.048, 0.261, 0.636], [3.815, 1.536, 7.337], [7.88, 3.171, 7.505], [10.763, 1.556, 5.688]], "Zr": [[1.284, 2.701, 9.265], [3.107, 8.87, 1.248], [7.721, 0.594, 4.129], [10.39, 7.534, 8.485], [1.251, 5.966, 0.835], [3.904, 1.48, 4.103]]}}, "structure_relaxed_by_dft": {"cubic_cell_side_angstrom": 10.776, "positions_angstrom": {"Al": [[5.631, 10.358, 8.633], [2.008, 7.285, 6.38], [7.747, 5.448, 8.85], [1.278, 10.36, 7.586], [0.811, 1.335, 2.473], [2.5, 5.557, 8.885], [0.472, 10.598, 10.346], [10.71, 4.436, 6.998], [7.894, 8.446, 5.728], [7.939, 0.025, 0.079]], "Hf": [[6.42, 8.272, 2.302], [3.319, 3.526, 1.624], [8.876, 6.04, 0.902], [5.148, 6.421, 0.035], [9.97, 9.1, 2.042], [4.991, 7.308, 7.481], [5.056, 9.339, 5.088], [9.094, 3.643, 3.729], [6.773, 5.559, 5.546], [3.502, 6.564, 3.918], [10.367, 6.448, 4.603], [1.439, 9.571, 4.32], [9.657, 2.786, 0.562], [5.054, 3.22, 9.538], [6.403, 4.077, 2.316], [8.885, 10.471, 7.728]], "O": [[4.236, 5.102, 9.224], [9.583, 10.076, 0.213], [7.441, 4.904, 3.795], [2.26, 8.178, 2.97], [1.31, 8.922, 6.411], [0.532, 1.392, 0.601], [10.173, 2.874, 9.442], [4.882, 5.522, 4.922], [4.766, 8.105, 3.459], [5.639, 0.517, 4.485], [8.425, 1.67, 7.615], [1.688, 6.389, 4.868], [8.258, 4.115, 1.482], [1.662, 9.439, 0.1], [3.298, 10.311, 4.496], [10.1, 4.519, 5.289], [1.385, 4.44, 8.1], [7.438, 2.415, 3.223], [7.003, 9.196, 4.056], [7.091, 5.707, 10.485], [1.176, 6.542, 9.626], [10.653, 7.358, 1.114], [2.631, 5.171, 2.491], [6.897, 3.6, 8.792], [2.437, 2.033, 2.6], [8.098, 1.717, 0.177], [8.986, 4.443, 7.777], [10.393, 2.654, 2.552], [9.884, 5.56, 2.924], [2.994, 6.761, 7.717], [5.197, 9.402, 7.219], [7.19, 3.615, 6.121], [0.451, 2.697, 6.704], [5.101, 8.315, 0.867], [7.372, 10.33, 9.18], [9.327, 1.862, 4.934], [8.829, 8.409, 7.334], [2.215, 3.956, 10.729], [4.031, 10.665, 1.856], [5.318, 1.269, 8.02], [3.142, 6.834, 0.525], [8.487, 6.853, 5.209], [6.541, 10.468, 1.154], [4.766, 3.08, 3.04], [6.052, 6.207, 2.033], [3.827, 2.238, 5.889], [10.621, 0.225, 6.642], [8.846, 10.58, 2.763], [5.022, 4.287, 0.663], [9.09, 6.526, 9.541], [4.613, 10.335, 10.049], [5.417, 7.683, 9.283], [2.887, 0.22, 7.207], [0.216, 6.427, 6.88], [3.373, 2.609, 8.509], [6.246, 7.687, 5.845], [0.978, 0.988, 4.504], [10.434, 4.788, 0.453], [0.824, 10.322, 2.505], [3.597, 7.855, 5.623], [10.708, 9.547, 8.722], [10.461, 8.439, 3.994], [6.604, 5.957, 7.589], [1.229, 0.723, 8.995], [4.89, 1.89, 0.342], [7.987, 10.274, 5.964], [8.293, 7.864, 1.718]], "Si": [[5.048, 0.275, 0.653], [3.82, 1.512, 7.344], [7.892, 3.164, 7.507], [10.746, 1.548, 5.688]], "Zr": [[1.286, 2.711, 9.235], [3.106, 8.877, 1.235], [7.714, 0.597, 4.128], [10.396, 7.52, 8.492], [1.255, 5.964, 0.844], [3.899, 1.47, 4.084]]}}, "run_times": ["melt and quench on the learned potential PET-MAD-S 1.6 (with VASP's single points, to correct its pressure), 6 runs (98 to 103 atoms): 3,872 to 7,286 s each on 4 vCPUs (AMD EPYC, Intel Xeon).", "r²SCAN+rVV10 relaxation in VASP, 6 runs (98 to 103 atoms): 257 to 1,205 s each on 16 vCPUs (AMD EPYC, Intel Xeon).", "r²SCAN response to a field in VASP, 4 runs (98 to 103 atoms): 823 to 3,344 s each on 16 vCPUs (AMD EPYC, Intel Xeon).", "r²SCAN+rVV10 force constants in VASP, 4 runs (98 to 103 atoms): 461 to 720 s each on 16 vCPUs (AMD EPYC).", "r²SCAN+rVV10 elastic constants in VASP, 6 runs (98 to 103 atoms): 786 to 987 s each on 16 vCPUs (AMD EPYC, Intel Xeon).", "HSE06 levels in VASP, 4 runs (98 to 103 atoms): 192 to 274 s each on 16 vCPUs (AMD EPYC, Intel Xeon).", "r²SCAN optical spectrum in VASP, 4 runs (98 to 103 atoms): 410 to 1,017 s each on 16 vCPUs (AMD EPYC, Intel Xeon)."]}